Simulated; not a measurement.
{"formula": "SnTa(PO4)3", "space_group": "R3c", "property": "phonon spectrum", "method": {"name": "harmonic phonons by finite displacements in r²SCAN", "program": "Our DFT code for the forces and phonopy 4.13 for the interpolation, with our own scripts for the force constants and sums", "known_error": "In our tests of r²SCAN, 11 of 136 crystals with a measured structure had an imaginary mode, and in 7 crystals whose lowest mode was at 20i to 73i cm⁻¹, VASP's lay within 9 cm⁻¹ of it."}, "notes": ["The force constants are from frozen waves at 4 distinct wavevectors, on a superlattice that is at least 17 Å across.", "The LO–TO splitting is from Born charges and ε∞ found by perturbation theory in our DFT code with r²SCAN.", "The zone's boundary is listed only where a wave doubles the cell.", "The dispersion's lines are in the reciprocal axes of the conventional cell, and run from Γ up to the wave that doubles the primitive cell. A point with * is interpolated, which is least sure for the lowest branches, and can make a real mode imaginary. At ζ = 0 the longitudinal modes have their shift for that direction. Only the lowest and the highest modes are listed, and … stands for the rest.", "A negative frequency is an imaginary one.", "Wavevectors q are in the reciprocal axes of the conventional cell.", "The values leave out spin–orbit coupling.", "The remaining notes are on the crystal's structure and ground state.", "In a wide-gap oxide of Ti, V, Nb, Ta, Mo or W, the gap in r²SCAN is typically 0 to 15% below the measured edge of absorption, by our tests."], "caution": "Some of these results are doubtful; see the notes after them.", "structure": {"cell": {"a": 8.667, "c": 22.494}, "sites": [["Sn", "6a", 0, 0, -0.0002], ["Ta", "6a", 0, 0, 0.212], ["P", "18b", 0.002, 0.2861, 0.1046], ["O", "18b", 0.0377, 0.2012, 0.7609], ["O", "18b", 0.0401, 0.2094, 0.0498], ["O", "18b", 0.1566, 0.4716, 0.1138], ["O", "18b", 0.1674, 0.4683, 0.826]], "relaxed_in": "r²SCAN", "starting_structure": "a calculated one from the Materials Project"}, "values": {"has_imaginary_modes": true, "most_imaginary_frequency_cm-1": -48, "most_imaginary_at": "Γ", "highest_frequency_cm-1": 1291, "optical_frequencies_at_gamma_cm-1": [-48, 17, 17, 100, 100, 100, 114, 114, 125, 125, 141, 143, 148, 148, 153, 157, 161, 161, 163, 191, 191, 201, 201, 205, 227, 227, 231, 232, 236, 236, 236, 256, 256, 299, 300, 304, 304, 311, 311, 326, 326, 352, 366, 366, 379, 389, 389, 406, 406, 413, 413, 413, 431, 431, 431, 440, 442, 538, 538, 555, 559, 559, 566, 572, 572, 584, 585, 585, 589, 626, 631, 631, 653, 653, 659, 933, 933, 944, 955, 955, 1007, 1007, 1028, 1044, 1044, 1105, 1105, 1119, 1119, 1124, 1140, 1140, 1140, 1152, 1156, 1156, 1217, 1249, 1291], "frequencies_at_zone_boundary_cm-1": {"q = (1/2, 0, 1/2)": [-24, -24, 48, 48, 68, 68, 92, 92, 101, 101, 107, 107, 134, 134, 148, 148, 158, 158, 164, 164, 173, 173, 187, 187, 204, 204, 206, 206, 211, 211, 232, 232, 238, 238, 248, 248, 306, 306, 315, 315, 322, 322, 341, 341, 358, 358, 376, 376, 398, 398, 405, 405, 412, 412, 419, 419, 428, 428, 444, 444, 545, 545, 555, 555, 567, 567, 573, 573, 579, 579, 587, 587, 636, 636, 639, 639, 655, 655, 942, 942, 948, 948, 1001, 1001, 1026, 1026, 1048, 1048, 1115, 1115, 1119, 1119, 1129, 1129, 1144, 1144, 1150, 1150, 1225, 1225, 1278, 1278], "q = (0, 0, 3/2)": [26, 26, 75, 75, 75, 75, 96, 96, 96, 96, 114, 114, 128, 128, 128, 128, 143, 143, 180, 180, 180, 180, 190, 190, 193, 193, 213, 213, 213, 213, 235, 235, 235, 235, 250, 250, 307, 307, 314, 314, 314, 314, 344, 344, 344, 344, 394, 394, 399, 399, 399, 399, 421, 421, 421, 421, 425, 425, 441, 441, 554, 554, 554, 554, 561, 561, 575, 575, 575, 575, 586, 586, 643, 643, 643, 643, 649, 649, 942, 942, 942, 942, 1026, 1026, 1026, 1026, 1026, 1026, 1116, 1116, 1116, 1116, 1133, 1133, 1146, 1146, 1146, 1146, 1225, 1225, 1278, 1278], "q = (0, 1/2, 1)": [38, 56, 59, 62, 65, 71, 75, 85, 88, 102, 105, 106, 108, 110, 116, 139, 139, 144, 159, 162, 173, 186, 191, 203, 205, 211, 218, 224, 226, 231, 234, 237, 238, 240, 248, 259, 297, 300, 308, 310, 315, 319, 339, 341, 354, 355, 376, 377, 394, 398, 400, 403, 409, 412, 422, 422, 427, 431, 443, 443, 538, 552, 557, 558, 566, 569, 569, 575, 577, 579, 586, 588, 633, 636, 643, 647, 652, 653, 933, 936, 940, 956, 1010, 1016, 1022, 1026, 1035, 1039, 1106, 1115, 1119, 1121, 1127, 1132, 1142, 1155, 1156, 1157, 1222, 1224, 1271, 1281]}, "dispersion_cm-1": {"(ζ, 0, 0)": {"ζ = 0": [-48, 0, 0, 0, 17, 17, 100, 100, 100, 113, 114, 125, 125, 141, 143, 148, 150, 153, "…", 1156, 1217, 1249, 1250, 1291], "ζ = 3/4*": [-23, 28, 53, 59, 68, 71, 86, 86, 100, 108, 110, 114, 117, 133, 136, "…", 1156, 1222, 1224, 1273, 1282], "ζ = 3/2": [38, 56, 59, 62, 65, 71, 75, 85, 88, 102, 105, 106, 107, 110, 116, "…", 1157, 1222, 1224, 1271, 1281]}, "(ζ, ζ, 0)": {"ζ = 0": [-48, 0, 0, 0, 17, 17, 100, 100, 100, 113, 114, 125, 125, 141, 143, 148, 150, 153, "…", 1156, 1217, 1249, 1250, 1291], "ζ = 1/3*": [-9, 15, 51, 56, 60, 67, 73, 86, 95, 105, 107, 110, 116, 131, 138, "…", 1156, 1223, 1225, 1276, 1277], "ζ = 1/2": [38, 56, 59, 63, 65, 71, 75, 85, 88, 102, 105, 106, 108, 110, 116, "…", 1157, 1222, 1224, 1271, 1281]}, "(0, 0, ζ)": {"ζ = 0": [-48, 0, 0, 0, 17, 17, 100, 100, 101, 113, 113, 125, 125, 141, 143, 148, 148, 154, 157, 161, 161, 168, 191, 191, "…", 1156, 1156, 1217, 1226, 1267, 1291], "ζ = 3/4*": [-35, 30, 36, 36, 57, 57, 93, 93, 99, 111, 111, 127, 127, 130, 138, 144, 144, 155, 167, 170, 170, 177, "…", 1153, 1153, 1221, 1225, 1270, 1287], "ζ = 3/2": [26, 26, 75, 75, 75, 75, 96, 96, 96, 96, 114, 114, 128, 128, 128, 128, 143, 143, 180, 180, 180, 180, 190, 190, 193, 193, 213, 213, 213, 213, 235, 235, 235, 235, 250, 250, 307, 307, 314, 314, 314, 314, 344, 344, 344, 344, "…", 1116, 1116, 1116, 1116, 1133, 1133, 1146, 1146, 1146, 1146, 1225, 1225, 1278, 1278]}}, "density_of_states": {"bin_width_cm-1": 100, "percent_of_modes": [8, 15, 12, 13, 10, 12, 6, 0, 0, 4, 6, 10, 4], "percent_imaginary": 0.5}, "mean_frequency_cm-1": null, "zero_point_energy_meV_per_atom": null, "vibrational_entropy_J_per_K_mol_atoms": null, "isochoric_heat_capacity_J_per_K_mol_atoms": null}, "ground_state": {"method": "r²SCAN", "program": "our DFT code", "energy_above_hull_meV_per_atom": 0, "magnetic_order": "none"}, "notes_on_the_results": {"notes": ["There are imaginary modes at 2 of the 4 wavevectors that were calculated. The lowest calculated mode is 48i cm⁻¹ at Γ. It has 96% of its kinetic energy on O, and moves the atoms mostly perpendicular to c. O moves furthest. So the crystal would distort at 0 K, unless zero-point motion prevents it. Heat can make such a structure stable, which harmonic phonons can't show.", "The optical frequencies at Γ are without the shift of the longitudinal modes, which takes none above the highest.", "The sums over the modes don't count as values, since they need every mode to be real. With every imaginary mode, which is 0.5% of all, taken as a real one of the same size, the sums over the zone give a mean frequency of 504 cm⁻¹, a zero-point energy of 93.8 meV per atom, and at 298 K an entropy of 17.5 and a heat capacity of 16.0 J/(K·mol of atoms). The lowest gap in the spectrum runs from 259 to 297 cm⁻¹."]}, "run_times": {"this_property": ["Our DFT code, r²SCAN single point (34 atoms, 32 k-points): 29 s on 4 vCPUs (AMD EPYC).", "Our DFT code, r²SCAN single point, 153 runs: from 9 s (34 atoms, 32 k-points) to 35 s (68 atoms, 16 k-points) on 16 vCPUs (AMD EPYC), summing to 60 min.", "Our DFT code, r²SCAN DFPT permittivity and Born charges with their ground state (34 atoms, 25 k-points, further k-points of its own for the field's response): 24 s on 16 vCPUs (AMD EPYC).", "phonopy, phonon spectrum and thermal properties from given force constants (34 atoms): 10 s on 4 vCPUs (AMD EPYC).", "phonopy, phonon density of states from given force constants (34 atoms): 5 s on 4 vCPUs (AMD EPYC).", "phonopy, phonon dispersion from given force constants (34 atoms): 2 s on 4 vCPUs (AMD EPYC).", "Together these used 16 vCPU-hours."]}}